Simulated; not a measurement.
{"material": "Pnma PtSi(100) on C2/m Ni₃Sn₄(20-1)", "family": "joints between two conductors", "design": {"substrate": "Ni3Sn4", "film": "PtSi", "fit": 1}, "method": "One abrupt interface between two stoichiometric slabs in vacuum, at 0 K, with the film strained to the substrate. Indices are on the axes of each space group's standard setting. Each crystal was relaxed beforehand in r²SCAN+rVV10 in VASP. The learned potential PET-MAD ranked its faces and endings, and with D3 chose the arrangement, and but for magnetic metals and some other magnets set the film's thinning and inner displacements and each slab's far face, which DFT holds as they are. r²SCAN+rVV10 in our DFT code (PAW, 480 eV, dipole correction) relaxed up to 6 Å on each side of the interface, and the same atoms of each slab alone, for up to three pairs of endings. The values are those of the pair with the highest work of separation less the cost of its two cuts, which is the potential's less what the bare slabs gain in DFT.", "check_against_measurements": {"summary": "The works were compared with published values for 30 pairs. The 6 pairs of solid elements, whose values rest on estimated surface energies, were 0.27 J/m² off (root mean square), but the 24 of a metal on a carbide, nitride or boride, mostly measured as liquid drops and then raised by 28% (the median by which the solid metals' calculated surface energies exceed their liquids' measured surface tensions), were 1.3 J/m² too high on average, and their differences hardly beat predicting none (1.15 against 1.26 J/m²). The work functions of 41 faces, nearly all of elements, were 0.31 eV off, and 0.11 eV too low on average. Works between other compounds, and the distance, are unchecked. About a fifth of the library was added after this comparison: most of its magnets, ordered alloys and semimetals, every crystal of over 24 atoms, and those with Pr, Nd or a noble gas.", "properties": {"work of separation": {"bar": "missed, with an error in a change of 1.18 J/m², against a bar of 0.45 and 1.44 for predicting no change", "least_change_taken_as_resolved": "1.45 J/m²"}, "contact potential": {"bar": "missed, with an error in a change of 0.41 eV, against a bar of 0.30 and 0.82 for predicting no change", "least_change_taken_as_resolved": "0.45 eV"}}}, "warnings": ["Nothing tests how far the two crystals would react in time, or whether this interface could be grown. Other faces, endings or oxygen contents can give very different values."], "caution": "Some of these results are doubtful; see the notes after them.", "substrate": {"formula": "Ni3Sn4", "space_group": "C2/m", "lattice_lengths_A": [12.135, 4.041, 5.201], "face": "(20-1)", "cells_in_the_ending": 1, "outer_planes_before_relaxing": "Sn, Ni at 0.3 Å, Ni at 0.7 Å, Ni at 1.2 Å", "on_the_relaxed_bare_face": "each element's outermost atom lies at a depth of 0.0 Å for Sn and 0.5 Å for Ni", "bare_work_function_eV": 4.45}, "film": {"formula": "PtSi", "space_group": "Pnma", "lattice_lengths_A": [5.611, 3.606, 5.932], "face": "(100)", "cells_in_the_ending": 1, "outer_planes_before_relaxing": "Si, Pt₂ at 1.0 Å, Si at 2.0 Å, Si at 2.8 Å", "on_the_relaxed_bare_face": "each element's outermost atom lies at a depth of 0.0 Å for Si and 0.8 Å for Pt", "note": "The lattice lengths are the unstrained crystal's, and the bare levels the strained film's.", "bare_work_function_eV": 5.08}, "fit": "4 cells of PtSi(100) on 3 of Ni₃Sn₄(20-1), with [010] along [1-12], in 83.4 Å² and 143 atoms; the film is strained by −0.3% and −2.3% in the plane and +1.5% along its normal", "values": {"work_of_separation_J_per_m2": 2.64, "shortest_distance_across_A": 2.16, "contact_potential_eV": 0.63}, "standard_errors": {}, "definitions": {"work_of_separation_J_per_m2": "The energy to part the interface into two relaxed slabs, with the film still strained.", "shortest_distance_across_A": "The shortest distance between an atom of the substrate and one of the film.", "contact_potential_eV": "The film's work function less the substrate's, on the bare faces that join."}, "search": ["the learned potential PET-MAD, with D3's dispersion, relaxed 48 placings of 3 pairs of endings, and has a work of separation of 2.71 J/m² for this one", "Ni₃Sn₄ ends, before relaxing and in one cell of its face, in Sn, Ni at 0.3 Å, Ni at 0.7 Å, Ni at 1.2 Å", "PtSi ends, before relaxing and in one cell of its face, in Si, Pt₂ at 1.0 Å, Si at 2.0 Å, Si at 2.8 Å"], "other_endings": ["in the same DFT with Ni₃Sn₄ ending in Sn, Sn at 1.3 Å, Ni at 1.7 Å, Ni at 2.1 Å (the cut goes through a plane of Sn₂, and leaves it partly filled, with Sn), which ranks 0.62 J/m² behind: contact potential +0.65 eV and work of separation 2.05 J/m², with a bare work function of 4.43 eV for Ni₃Sn₄ and Si–Ni nearest across (its joined cell's furthest atom, of Sn, moved 2.79 Å; less sure, for a rearranged joined cell)", "in the same DFT with Ni₃Sn₄ ending in Sn₂, Sn at 1.6 Å, Ni at 1.9 Å, Ni at 2.4 Å, which ranks 0.94 J/m² behind: contact potential +0.36 eV and work of separation 1.71 J/m², with a bare work function of 4.72 eV for Ni₃Sn₄ and Si–Sn nearest across (its joined cell's furthest atom, of Sn, moved 0.89 Å)"], "bonding": "shortest distance across 2.16 Å (Si–Ni, the film's atom first); contacts within 1.17 times their covalent radii and 0.7 Å of both atoms' shortest: Si–Ni 10.8 per nm² at 2.16–2.45 Å, Pt–Ni 6.0 per nm² at 2.56–2.96 Å, Si–Sn 3.6 per nm² at 2.64–2.84 Å, Pt–Sn 8.4 per nm² at 2.65–3.11 Å", "structure": {"cell_A": [[-2.02, 6.879, 0.0], [-12.122, 0.0, 0.0], [0.0, 0.0, 40.32]], "symbols": "Sn Sn Sn Ni Ni Ni Sn Sn Sn Sn Ni Ni Ni Sn Sn Sn Sn Ni Ni Ni Sn Sn Sn Sn Ni Ni Ni Sn Sn Sn Sn Ni Ni Ni Sn Sn Sn Sn Ni Ni Ni Sn Sn Sn Sn Ni Ni Ni Sn Sn Sn Sn Ni Ni Ni Sn Sn Sn Sn Ni Ni Ni Sn Si Pt Pt Si Si Pt Pt Si Si Pt Pt Si Si Pt Pt Si Si Pt Pt Si Si Pt Pt Si Si Pt Pt Si Si Pt Pt Si Si Pt Pt Si Si Pt Pt Si Si Pt Pt Si Si Pt Pt Si Si Pt Pt Si Si Pt Pt Si Si Pt Pt Si Si Pt Pt Si Si Pt Pt Si Si Pt Pt Si Si Pt Pt Si Si Pt Pt Si", "substrate_atoms": 63, "positions_from_the_learned_potential_A": [[-6.07, 2.36, 7.0], [-4.04, 4.74, 7.21], [-6.06, 6.81, 8.57], [-6.06, 4.16, 8.98], [-6.06, 1.39, 9.34], [-4.04, 5.6, 9.83], [-4.04, 2.89, 9.96], [-6.06, 5.07, 11.42], [-6.06, 0.52, 11.69], [-4.04, 2.7, 13.0], [-6.06, 6.85, 13.33], [-6.06, 4.15, 13.75], [-6.07, 1.4, 14.16], [-4.04, 5.59, 14.43], [-4.1, 0.81, 15.81], [-6.03, 3.24, 16.03], [-4.02, 5.6, 17.33], [-4.04, 2.6, 17.56], [-8.07, 0.07, 18.4], [-5.93, 4.19, 18.45], [-6.06, 1.65, 19.1], [-2.02, 2.36, 7.0], [-12.12, 4.74, 7.21], [-2.02, 6.81, 8.57], [-2.02, 4.16, 8.98], [-2.02, 1.39, 9.34], [-12.12, 5.6, 9.83], [-12.12, 2.89, 9.96], [-2.02, 5.07, 11.42], [-2.02, 0.52, 11.69], [-12.12, 2.7, 13.0], [-2.02, 6.85, 13.33], [-2.02, 4.15, 13.75], [-2.02, 1.39, 14.18], [-12.12, 5.6, 14.51], [-12.11, 0.94, 15.82], [-2.02, 3.2, 16.02], [-12.1, 5.52, 17.52], [-12.09, 2.8, 17.7], [-6.23, 6.85, 18.31], [-1.97, 4.06, 18.42], [-2.1, 1.39, 18.9], [-10.11, 2.36, 7.0], [-8.08, 4.74, 7.21], [-10.1, 6.81, 8.57], [-10.1, 4.16, 8.98], [-10.1, 1.39, 9.34], [-8.08, 5.6, 9.83], [-8.08, 2.89, 9.96], [-10.1, 5.07, 11.42], [-10.1, 0.52, 11.69], [-8.08, 2.7, 13.0], [-10.1, 6.85, 13.33], [-10.1, 4.15, 13.75], [-10.08, 1.4, 14.19], [-8.09, 5.59, 14.54], [-8.04, 0.87, 15.88], [-10.09, 3.26, 16.06], [-8.23, 5.35, 17.68], [-7.98, 2.79, 17.59], [-12.11, 0.07, 18.24], [-10.3, 4.32, 18.97], [-9.93, 1.75, 18.71], [-7.25, 3.4, 33.32], [-8.99, 4.75, 32.49], [-10.71, 2.34, 32.38], [-12.41, 3.7, 31.53], [-9.09, 2.86, 30.66], [-8.32, 4.97, 29.62], [-11.24, 2.16, 29.53], [-10.48, 4.27, 28.65], [-7.24, 3.4, 27.75], [-9.0, 4.74, 26.79], [-10.63, 2.38, 26.72], [-12.4, 3.73, 25.76], [-9.11, 2.85, 24.9], [-8.37, 4.94, 23.96], [-11.27, 2.15, 23.94], [-10.5, 4.29, 22.95], [-7.29, 3.36, 22.01], [-8.91, 4.84, 21.13], [-10.66, 2.45, 21.17], [-12.35, 3.75, 19.93], [-8.26, 6.84, 33.32], [-7.98, 1.31, 32.49], [-11.72, 5.78, 32.38], [-11.4, 0.26, 31.53], [-10.1, 6.3, 30.66], [-7.31, 1.53, 29.62], [-12.25, 5.6, 29.53], [-9.47, 0.83, 28.65], [-8.25, 6.84, 27.75], [-7.99, 1.3, 26.79], [-11.64, 5.82, 26.72], [-11.39, 0.29, 25.76], [-10.12, 6.3, 24.9], [-7.36, 1.51, 23.94], [-12.29, 5.61, 23.94], [-9.5, 0.81, 22.88], [-6.18, 0.07, 21.92], [-8.0, 1.28, 21.06], [-11.57, 5.75, 21.04], [-11.34, 0.21, 20.32], [-1.7, 5.12, 33.32], [-3.43, 6.47, 32.49], [-5.15, 4.06, 32.38], [-6.85, 5.42, 31.53], [-3.53, 4.58, 30.66], [-2.76, 6.69, 29.62], [-5.68, 3.88, 29.53], [-4.92, 5.99, 28.65], [-1.68, 5.12, 27.75], [-3.45, 6.46, 26.79], [-5.07, 4.1, 26.72], [-6.84, 5.45, 25.76], [-3.57, 4.57, 24.9], [-2.82, 6.67, 23.97], [-5.74, 3.86, 23.95], [-4.99, 6.0, 22.89], [-1.6, 5.2, 22.06], [-3.4, 6.55, 21.15], [-5.12, 4.14, 21.29], [-6.77, 5.48, 20.15], [-0.69, 1.68, 33.32], [-2.42, 3.03, 32.49], [-4.14, 0.62, 32.38], [-5.84, 1.98, 31.53], [-2.52, 1.14, 30.66], [-1.75, 3.25, 29.62], [-4.67, 0.44, 29.53], [-3.91, 2.55, 28.65], [-0.67, 1.68, 27.75], [-2.44, 3.02, 26.79], [-4.06, 0.66, 26.72], [-5.83, 2.01, 25.76], [-2.58, 1.12, 24.89], [-1.81, 3.22, 23.95], [-4.73, 0.42, 23.85], [-3.97, 2.52, 22.89], [-0.65, 1.75, 22.08], [-2.38, 3.16, 21.14], [-4.04, 0.76, 20.98], [-3.91, 3.86, 19.38]], "relaxed_positions_A": [[-6.07, 2.36, 7.0], [-4.04, 4.74, 7.21], [-6.06, 6.81, 8.57], [-6.06, 4.16, 8.98], [-6.06, 1.39, 9.34], [-4.04, 5.6, 9.83], [-4.04, 2.89, 9.96], [-6.06, 5.07, 11.42], [-6.06, 0.52, 11.69], [-4.04, 2.7, 13.0], [-6.06, 6.85, 13.33], [-6.06, 4.15, 13.75], [-6.07, 1.43, 14.14], [-4.04, 5.6, 14.43], [-4.1, 0.82, 15.84], [-6.02, 3.23, 16.05], [-4.05, 5.6, 17.31], [-4.05, 2.61, 17.63], [-8.05, 0.11, 18.39], [-5.92, 4.22, 18.47], [-6.07, 1.67, 19.16], [-2.02, 2.36, 7.0], [-12.12, 4.74, 7.21], [-2.02, 6.81, 8.57], [-2.02, 4.16, 8.98], [-2.02, 1.39, 9.34], [-12.12, 5.6, 9.83], [-12.12, 2.89, 9.96], [-2.02, 5.07, 11.42], [-2.02, 0.52, 11.69], [-12.12, 2.7, 13.0], [-2.02, 6.85, 13.33], [-2.02, 4.15, 13.75], [-2.03, 1.42, 14.18], [-12.13, 5.61, 14.54], [-12.11, 0.96, 15.84], [-2.03, 3.21, 16.06], [-12.09, 5.5, 17.58], [-12.05, 2.8, 17.74], [-6.24, 6.86, 18.33], [-1.95, 4.04, 18.47], [-2.12, 1.38, 18.97], [-10.11, 2.36, 7.0], [-8.08, 4.74, 7.21], [-10.1, 6.81, 8.57], [-10.1, 4.16, 8.98], [-10.1, 1.39, 9.34], [-8.08, 5.6, 9.83], [-8.08, 2.89, 9.96], [-10.1, 5.07, 11.42], [-10.1, 0.52, 11.69], [-8.08, 2.7, 13.0], [-10.1, 6.85, 13.33], [-10.1, 4.15, 13.75], [-10.08, 1.42, 14.17], [-8.08, 5.61, 14.55], [-8.04, 0.89, 15.87], [-10.08, 3.26, 16.07], [-8.23, 5.34, 17.76], [-7.99, 2.79, 17.6], [-12.14, 0.05, 18.26], [-10.28, 4.32, 19.09], [-9.93, 1.74, 18.75], [-7.26, 3.41, 33.35], [-8.99, 4.76, 32.52], [-10.71, 2.35, 32.4], [-12.42, 3.72, 31.55], [-9.09, 2.88, 30.69], [-8.33, 4.98, 29.64], [-11.24, 2.18, 29.55], [-10.48, 4.28, 28.67], [-7.24, 3.42, 27.78], [-9.01, 4.76, 26.82], [-10.63, 2.4, 26.75], [-12.4, 3.74, 25.79], [-9.12, 2.87, 24.93], [-8.4, 4.96, 24.01], [-11.29, 2.18, 23.99], [-10.52, 4.3, 22.96], [-7.26, 3.34, 22.02], [-8.9, 4.81, 21.19], [-10.64, 2.41, 21.22], [-12.35, 3.74, 19.99], [-8.27, 6.85, 33.35], [-7.98, 1.32, 32.52], [-11.72, 5.79, 32.4], [-11.41, 0.28, 31.55], [-10.1, 6.31, 30.69], [-7.32, 1.54, 29.64], [-12.25, 5.62, 29.55], [-9.47, 0.84, 28.67], [-8.25, 6.86, 27.78], [-8.0, 1.32, 26.82], [-11.64, 5.84, 26.75], [-11.39, 0.3, 25.79], [-10.13, 6.32, 24.93], [-7.39, 1.54, 23.98], [-12.31, 5.62, 23.98], [-9.51, 0.82, 22.9], [-6.18, 0.04, 21.96], [-7.96, 1.26, 21.11], [-11.56, 5.73, 21.08], [-11.35, 0.16, 20.33], [-1.7, 5.13, 33.35], [-3.44, 6.48, 32.52], [-5.16, 4.07, 32.4], [-6.86, 5.44, 31.55], [-3.54, 4.59, 30.69], [-2.77, 6.7, 29.64], [-5.69, 3.9, 29.55], [-4.92, 6.0, 28.67], [-1.69, 5.14, 27.78], [-3.45, 6.48, 26.82], [-5.08, 4.12, 26.75], [-6.85, 5.46, 25.79], [-3.59, 4.59, 24.93], [-2.85, 6.7, 24.03], [-5.76, 3.89, 23.99], [-5.02, 6.02, 22.92], [-1.6, 5.19, 22.09], [-3.38, 6.56, 21.23], [-5.09, 4.13, 21.34], [-6.77, 5.46, 20.19], [-0.69, 1.7, 33.35], [-2.43, 3.04, 32.52], [-4.15, 0.64, 32.4], [-5.85, 2.0, 31.55], [-2.53, 1.16, 30.69], [-1.76, 3.26, 29.64], [-4.68, 0.46, 29.55], [-3.91, 2.56, 28.67], [-0.68, 1.7, 27.78], [-2.44, 3.04, 26.82], [-4.07, 0.68, 26.75], [-5.84, 2.02, 25.79], [-2.59, 1.15, 24.93], [-1.84, 3.25, 24.0], [-4.76, 0.44, 23.91], [-3.99, 2.53, 22.92], [-0.65, 1.76, 22.11], [-2.38, 3.14, 21.19], [-4.03, 0.72, 21.04], [-3.89, 3.98, 19.41]], "largest_force_eV_per_A": 0.017}, "notes_on_the_results": {"warnings": ["The joined cell has rearranged, moving an atom of Si in PtSi by 2.8 Å, and another search could end elsewhere."]}, "run_times": ["structure search with the learned potential PET-MAD and D3 (143 atoms): 380 s on 16 vCPUs (AMD EPYC).", "r²SCAN+rVV10 relaxation of a slab in our DFT code, 7 runs (63 to 143 atoms): 63 to 695 s each on 16 vCPUs (AMD EPYC, Intel Xeon).", "r²SCAN+rVV10 single point of a slab in our DFT code, 3 runs (143 atoms): 323 to 487 s each on 60 vCPUs (AMD EPYC).", "r²SCAN+rVV10 single point of a slab in our DFT code, 4 runs (63 to 80 atoms): 125 to 189 s each on 16 vCPUs (Intel Xeon)."]}